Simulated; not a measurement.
{"property": "XPS core-level shifts at a defect", "host": "hafnon, HfSiO₄", "formula": "HfSiO4", "space_group": "I4_1/amd", "defect": "Si on a site of Hf next to Si on a site of Hf", "symbol": "Si_Hf–Si_Hf(0)", "charge": 0, "series": ["Core-level shifts of the host's atoms around native defects in hafnon, HfSiO₄"], "method": "Every value is calculated by DFT, and not measured, in the plane-wave PAW program VASP 6.6.1. The cell has 180 sites, on a lattice from r²SCAN in our DFT code, with one mean-value k-point, a cutoff of 410 eV and the PAW files Hf_sv_GW, O and Si_GW. The start is the lowest state of this charge in an earlier search of many sites, shapes and spins, in r²SCAN and HSE06. Its relaxation is in the meta-GGA r²SCAN, as a closed shell. That state's bonds, charges and core levels are used to choose at most three atoms, within 5.5 Å of the defect. On that structure, r²SCAN, the screened hybrid HSE06 and the GGA PBEsol give each one's binding energy as the difference of two total energies (ΔSCF), without and with a whole core hole. Its electron leaves the cell, the valence electrons relax, and the atoms and the other core electrons are held. The hole has no spin, and there is no spin–orbit coupling. Such an energy holds a constant of the PAW file, so only its shift is given, from a reference in the same supercell. Our own code aligns each cell with the perfect one by its far atoms' core levels, and takes out the potential of a charged defect's images, as Kumagai and Oba's point charges (Phys. Rev. B 89, 195205) in the crystal's calculated static permittivity. Bader charges are from critic2, with the smooth valence density summed in the whole density's basins, so they can differ from all-electron ones. The warm-ups start from neutral atoms' density, which in a charged cell draws a harmless warning from VASP's mixer (BRMIX).", "definitions": "A positive shift is to a higher binding energy. It's that between two peaks of one sample, with one Fermi level, in the limit of few defects. A defect that moves the Fermi level also moves all the peaks together, which isn't counted. A charged defect's own potential is counted, with no screening by free carriers or by a nearby defect of the other sign. The initial-state part is from the Kohn–Sham core level in the ground state, and the screening part is the rest, which is negative where the electrons screen the hole better than at the reference. The final state is the one that an SCF with a closed shell reached, and there are no satellites, widths or intensities. Few atoms lie beside a dilute defect, so a shift doesn't show that its peak could be seen. A small v is a vacancy.", "lab_check": "This method missed its lab check, whose mark was a mean miss of 25%. On 36 shifts of a host's atom with one or two known bonds changed, r²SCAN's mean miss was 0.63 eV, or 56% of the measured shifts' mean size (59% in HSE06 and 52% in PBEsol). Of the 34 that were measured at 0.3 eV or more, it gave 33 the right sign and 1 almost no shift, but it gave the smaller shift of Si–H in silicon the wrong sign. All are lines of O, C, Si, Ge or As, so no metal's line was checked, and none was measured at a lone defect in a bulk crystal. They are of the same bond at a surface, at an interface or in a film, where its strain, screening and charge differ. Our shift was too large in 13 of the 14 where our defect was charged (mostly O–H), and too small in 15 of the 22 where it was neutral. On 6 shifts between two forms of a guest, mostly in heavily doped or implanted samples, r²SCAN's mean miss was 2.55 eV (89%), with every sign right. Most of that miss is from two shifts in SiO₂ between forms of opposite charge, which it made about 2.5 times too large.", "known_error": "In our tests in r²SCAN, a cell about twice as large moved 35 shifts at 16 charged defects by a mean 0.02 eV (1.5% of their mean size) and at most 0.08, and 12 shifts at 6 neutral ones by a mean 0.04 eV (6%) and at most 0.15, at a deep defect in silicon. A cutoff of 600 eV with harder PAW files for the light elements moved 20 shifts by a mean 0.01 eV (0.7%). Like atoms' core levels in the perfect cells differ by up to 0.04 eV, and mostly by under 0.01, so a shift of under 0.1 eV means little. Searching 61 defects again, with three times the random moves, found a lower state at 7 of their 183 stable charges (4%).", "notes": ["In our tests on a few gas molecules, the frozen core of this PAW file for Si made Si 2p shifts about 10% larger than all-electron ΔSCF's in PySCF with bonds to F or Cl, and about 20% with bonds to O."], "lines": [{"line": "Si 2p", "atom": "Si2", "which": "part of the defect itself, on no site of Si's own or sharing one", "neighbours_in_r²SCAN": "5 O at 1.69 to 1.88 Å", "Bader_charge_in_r²SCAN_e": 3.22, "against": "the line of Si in the perfect crystal", "shift_eV": {"r²SCAN": 1.87, "HSE06": 1.9, "PBEsol": 1.74}, "agreement_between_methods": "The three methods agree on the sign. They span 0.16 eV, or 9% of their mean size.", "parts_in_r²SCAN_eV": {"initial_state": 1.98, "screening": -0.11}, "alignment_and_images_included_in_r²SCAN_eV": -0.12, "reference_sites_in_r²SCAN": [{"neighbours": "4 O at 1.62 Å", "Bader_charge_e": 3.19}]}, {"line": "O 1s", "atom": "O4", "which": "the O whose bonds the defect changes most, or one of several such, which is on or near a site of its own, 1.7 Å from the nearest part of the defect", "neighbours_in_r²SCAN": "2 Si at 1.64 to 1.69 Å", "Bader_charge_in_r²SCAN_e": -1.6, "against": "the line of O in the perfect crystal", "shift_eV": {"r²SCAN": 0.14, "HSE06": 0.11, "PBEsol": 0.11}, "agreement_between_methods": "The three methods agree on the sign. They span 0.03 eV, or 25% of their mean size.", "parts_in_r²SCAN_eV": {"initial_state": -0.17, "screening": 0.31}, "alignment_and_images_included_in_r²SCAN_eV": -0.12, "reference_sites_in_r²SCAN": [{"neighbours": "1 Si at 1.62 Å and 2 Hf at 2.12 to 2.26 Å", "Bader_charge_e": -1.48}]}, {"line": "O 1s", "atom": "O14", "which": "of the O at and around the defect, the one with the largest initial-state shift, which is on or near a site of its own, 2.7 Å from the nearest part of the defect", "neighbours_in_r²SCAN": "1 Si at 1.60 Å and 1 Hf at 2.10 Å", "Bader_charge_in_r²SCAN_e": -1.47, "against": "the line of O in the perfect crystal", "shift_eV": {"r²SCAN": -1.3, "HSE06": -1.33, "PBEsol": -1.25}, "agreement_between_methods": "The three methods agree on the sign. They span 0.08 eV, or 6% of their mean size.", "parts_in_r²SCAN_eV": {"initial_state": -1.29, "screening": -0.01}, "alignment_and_images_included_in_r²SCAN_eV": -0.12, "reference_sites_in_r²SCAN": [{"neighbours": "1 Si at 1.62 Å and 2 Hf at 2.12 to 2.26 Å", "Bader_charge_e": -1.48}]}], "structure_in_r²SCAN": {"shape": "One Si lies 0.55 Å from an 8-fold site of Hf, with 5 O at 1.69 to 1.87 Å. One Si lies 0.55 Å from an 8-fold site of Hf, with 5 O at 1.69 to 1.88 Å. Those two atoms are 4.22 Å apart.", "largest_force_eV_per_Å": 0.02, "nearest_and_most_shifted_atoms": {"columns": "atom, x, y and z (Å from the defect's middle), Bader charge (e), and initial-state shift (eV; O 1s and Si 2p) from its own site in the perfect crystal, or for one of the defect's own atoms from its reference", "rows": ["Si1 -1.854 0.490 0.885 +3.22 +1.98", "Si2 1.854 -0.489 -0.885 +3.22 +1.98", "O3 -0.280 0.023 1.270 -1.60 -0.17", "O4 0.279 -0.024 -1.270 -1.60 -0.17", "O5 -1.689 2.135 0.444 -1.58 +0.84", "O6 1.690 -2.135 -0.444 -1.58 +0.84", "O7 -3.555 0.078 1.132 -1.57 +0.87", "O8 3.556 -0.079 -1.132 -1.57 +0.86", "O9 2.225 -0.106 0.811 -1.59 +0.28", "O10 -2.224 0.105 -0.811 -1.59 +0.28", "O11 -1.891 1.182 2.627 -1.57 +0.27", "O12 1.892 -1.183 -2.627 -1.57 +0.27", "O13 1.671 2.184 -0.400 -1.47 -1.28", "O14 -1.671 -2.186 0.399 -1.47 -1.29", "O15 1.812 1.374 -2.903 -1.48 -1.01", "O16 -1.812 -1.376 2.904 -1.48 -1.01"]}, "primitive_cell_Å": ["3.2906 3.2906 2.9854", "-3.2906 -3.2906 2.9854", "3.2906 -3.2906 -2.9854"], "supercell_matrix": [[3, 1, 1], [-1, 0, 2], [-2, -3, -2]], "nearest_image_Å": 13.7}, "run_times": ["r²SCAN relaxation in VASP, with core levels and a triplet's single point (180 atoms): 2,716 s on 16 vCPUs (AMD EPYC).", "r²SCAN relaxation of the perfect cell in VASP, with core levels (180 atoms): 632 s on 16 vCPUs (AMD EPYC).", "r²SCAN single point in VASP, and its Bader charges in critic2, 2 runs (180 atoms): 359 to 389 s each on 16 vCPUs (AMD EPYC, Intel Xeon).", "r²SCAN single points without a core hole and with each, in VASP, from a semilocal warm-up, 3 runs (180 atoms): 957 to 1,641 s each on 16 vCPUs (AMD EPYC).", "HSE06 single point without a core hole, in VASP, from a semilocal warm-up, 2 runs (180 atoms): 2,858 to 2,981 s each on 16 vCPUs (AMD EPYC).", "HSE06 single point with a core hole, in VASP, from a semilocal warm-up, 5 runs (180 atoms): 1,990 to 2,930 s each on 16 vCPUs (AMD EPYC, Intel Xeon).", "PBEsol single points without a core hole and with each, in VASP, from a semilocal warm-up, 3 runs (180 atoms): 499 to 663 s each on 16 vCPUs (AMD EPYC).", "PBEsol single point without a core hole, in VASP, from a semilocal warm-up (180 atoms): 259 s on 16 vCPUs (AMD EPYC)."]}